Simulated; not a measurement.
{"series": "on bare α-Al₂O₃(0001): HfCl₄ loses one Cl after another, the first as it arrives from the gas", "what_changes": "the number of ligands already lost", "about": "These values are gathered from the members' own records, and the series may have further members that aren't given here. A pair of members is compared in the methods that have both. The methods disagree on it if two put it in opposite orders, each by more than any stated margin, and it's otherwise too close to tell if one is within that margin. Signs are counted likewise. A percentage is null where the mean size is within the margin. Agreement between methods doesn't show that they're right.", "quantities": [{"quantity": "the barrier from the lowest earlier minimum on the surface to the saddle, in eV", "methods_and_checks": [{"for": ["0"], "about": "Plane-wave PAW DFT on slabs in the DFT code, with no zero-point terms. A learned potential proposed the structures, r²SCAN+rVV10 converged them, and any other method is a single point on those. This sort of step missed our check against measurements. Against 2 measured activation energies of water's and methanol's sticking on Si(001), with zero-point terms added, r²SCAN+rVV10 was off by 0.45 eV on average (123% of their mean size), and too low in each. On the same structures the error was 0.27 eV (74%) in HSE06-D3(BJ), 0.33 eV (92%) in rev-vdW-DF2, 0.15 eV (40%) in RPBE. An apparent activation energy of sticking is only a rough measure of the saddle's energy from the gas. No precursor was checked. RPBE has no dispersion term, so can put a state that dispersion binds, as it does a large adsorbed molecule, far too high. The methods' agreement is therefore also counted without it."}, {"for": ["1"], "about": "Plane-wave PAW DFT on slabs in the DFT code, with no zero-point terms. A learned potential proposed the structures, r²SCAN+rVV10 converged them, and any other method is a single point on those. This sort of step hasn't been checked against measurements. Where 17 of our saddles' energies from the gas were set against experiments, mostly for small molecules on silicon and metals, r²SCAN+rVV10 was off by 0.38 eV on average (70% of their mean size), and too low in 16. On the same structures the error was 0.30 eV (55%) in rev-vdW-DF2, 0.28 eV (51%) in RPBE. RPBE has no dispersion term, so can put a state that dispersion binds, as it does a large adsorbed molecule, far too high. The methods' agreement is therefore also counted without it."}], "members": [{"member": "0", "r²SCAN+rVV10": 0.34, "HSE06-D3(BJ)": 0.34, "rev-vdW-DF2": 0.31, "RPBE": 0.03, "ωB97M-V": 0.38}, {"member": "1", "note": "Its own record lists a doubt.", "r²SCAN+rVV10": 2.55, "HSE06-D3(BJ)": 2.66, "rev-vdW-DF2": 2.22, "RPBE": 1.82, "ωB97M-V": 2.6}], "agreement": {"margin": 0.03, "all methods but RPBE": {"on_each_member's_sign": {"agree": 2, "disagree": 0}, "on_each_pair's_order": {"agree": 1, "disagree": 0}}, "all methods": {"on_each_member's_sign": {"agree": 1, "disagree": 0, "too_close_to_tell": 1}, "on_each_pair's_order": {"agree": 1, "disagree": 0}}, "HSE06-D3(BJ) against r²SCAN+rVV10": {"on_each_member's_sign": {"agree": 2, "disagree": 0}, "on_each_pair's_order": {"agree": 1, "disagree": 0}, "mean_difference": 0.055, "mean_absolute_difference_as_percent_of_the_mean_size": 3.8, "mean_absolute_difference_in_changes_between_members_as_percent_of_their_mean_size": 5.0}, "rev-vdW-DF2 against r²SCAN+rVV10": {"on_each_member's_sign": {"agree": 2, "disagree": 0}, "on_each_pair's_order": {"agree": 1, "disagree": 0}, "mean_difference": -0.18, "mean_absolute_difference_as_percent_of_the_mean_size": 12.5, "mean_absolute_difference_in_changes_between_members_as_percent_of_their_mean_size": 13.6}, "ωB97M-V against r²SCAN+rVV10": {"on_each_member's_sign": {"agree": 2, "disagree": 0}, "on_each_pair's_order": {"agree": 1, "disagree": 0}, "mean_difference": 0.045, "mean_absolute_difference_as_percent_of_the_mean_size": 3.1, "mean_absolute_difference_in_changes_between_members_as_percent_of_their_mean_size": 0.5}, "RPBE against r²SCAN+rVV10": {"on_each_member's_sign": {"agree": 1, "disagree": 0, "too_close_to_tell": 1}, "on_each_pair's_order": {"agree": 1, "disagree": 0}, "mean_difference": -0.52, "mean_absolute_difference_as_percent_of_the_mean_size": 36.0, "mean_absolute_difference_in_changes_between_members_as_percent_of_their_mean_size": 19.0}}}, {"quantity": "the largest rise on the whole way from the reactants to the products, any desorption included, in eV", "methods_and_checks": [{"for": ["0"], "about": "Plane-wave PAW DFT on slabs in the DFT code, with no zero-point terms. A learned potential proposed the structures, r²SCAN+rVV10 converged them, and any other method is a single point on those. This sort of step missed our check against measurements. Against 2 measured activation energies of water's and methanol's sticking on Si(001), with zero-point terms added, r²SCAN+rVV10 was off by 0.45 eV on average (123% of their mean size), and too low in each. On the same structures the error was 0.27 eV (74%) in HSE06-D3(BJ), 0.33 eV (92%) in rev-vdW-DF2, 0.15 eV (40%) in RPBE. An apparent activation energy of sticking is only a rough measure of the saddle's energy from the gas. No precursor was checked. RPBE has no dispersion term, so can put a state that dispersion binds, as it does a large adsorbed molecule, far too high. The methods' agreement is therefore also counted without it."}, {"for": ["1"], "about": "Plane-wave PAW DFT on slabs in the DFT code, with no zero-point terms. A learned potential proposed the structures, r²SCAN+rVV10 converged them, and any other method is a single point on those. This sort of step hasn't been checked against measurements. Where 17 of our saddles' energies from the gas were set against experiments, mostly for small molecules on silicon and metals, r²SCAN+rVV10 was off by 0.38 eV on average (70% of their mean size), and too low in 16. On the same structures the error was 0.30 eV (55%) in rev-vdW-DF2, 0.28 eV (51%) in RPBE. RPBE has no dispersion term, so can put a state that dispersion binds, as it does a large adsorbed molecule, far too high. The methods' agreement is therefore also counted without it."}], "members": [{"member": "0", "r²SCAN+rVV10": 0.34, "HSE06-D3(BJ)": 0.34, "rev-vdW-DF2": 0.31, "RPBE": 0.03, "ωB97M-V": 0.38}, {"member": "1", "note": "Its own record lists a doubt.", "r²SCAN+rVV10": 2.55, "HSE06-D3(BJ)": 2.66, "rev-vdW-DF2": 2.22, "RPBE": 1.82, "ωB97M-V": 2.6}], "agreement": {"margin": 0.03, "all methods but RPBE": {"on_each_member's_sign": {"agree": 2, "disagree": 0}, "on_each_pair's_order": {"agree": 1, "disagree": 0}}, "all methods": {"on_each_member's_sign": {"agree": 1, "disagree": 0, "too_close_to_tell": 1}, "on_each_pair's_order": {"agree": 1, "disagree": 0}}, "HSE06-D3(BJ) against r²SCAN+rVV10": {"on_each_member's_sign": {"agree": 2, "disagree": 0}, "on_each_pair's_order": {"agree": 1, "disagree": 0}, "mean_difference": 0.055, "mean_absolute_difference_as_percent_of_the_mean_size": 3.8, "mean_absolute_difference_in_changes_between_members_as_percent_of_their_mean_size": 5.0}, "rev-vdW-DF2 against r²SCAN+rVV10": {"on_each_member's_sign": {"agree": 2, "disagree": 0}, "on_each_pair's_order": {"agree": 1, "disagree": 0}, "mean_difference": -0.18, "mean_absolute_difference_as_percent_of_the_mean_size": 12.5, "mean_absolute_difference_in_changes_between_members_as_percent_of_their_mean_size": 13.6}, "ωB97M-V against r²SCAN+rVV10": {"on_each_member's_sign": {"agree": 2, "disagree": 0}, "on_each_pair's_order": {"agree": 1, "disagree": 0}, "mean_difference": 0.045, "mean_absolute_difference_as_percent_of_the_mean_size": 3.1, "mean_absolute_difference_in_changes_between_members_as_percent_of_their_mean_size": 0.5}, "RPBE against r²SCAN+rVV10": {"on_each_member's_sign": {"agree": 1, "disagree": 0, "too_close_to_tell": 1}, "on_each_pair's_order": {"agree": 1, "disagree": 0}, "mean_difference": -0.52, "mean_absolute_difference_as_percent_of_the_mean_size": 36.0, "mean_absolute_difference_in_changes_between_members_as_percent_of_their_mean_size": 19.0}}}, {"quantity": "the reaction energy, in eV", "methods_and_checks": [{"for": ["0"], "about": "Plane-wave PAW DFT on slabs in the DFT code, with no zero-point terms. A learned potential proposed the structures, r²SCAN+rVV10 converged them, and any other method is a single point on those. This sort of step missed our check against measurements. Against 2 measured activation energies of water's and methanol's sticking on Si(001), with zero-point terms added, r²SCAN+rVV10 was off by 0.45 eV on average (123% of their mean size), and too low in each. On the same structures the error was 0.27 eV (74%) in HSE06-D3(BJ), 0.33 eV (92%) in rev-vdW-DF2, 0.15 eV (40%) in RPBE. An apparent activation energy of sticking is only a rough measure of the saddle's energy from the gas. No precursor was checked. RPBE has no dispersion term, so can put a state that dispersion binds, as it does a large adsorbed molecule, far too high. The methods' agreement is therefore also counted without it."}, {"for": ["1"], "about": "Plane-wave PAW DFT on slabs in the DFT code, with no zero-point terms. A learned potential proposed the structures, r²SCAN+rVV10 converged them, and any other method is a single point on those. This sort of step hasn't been checked against measurements. Where 17 of our saddles' energies from the gas were set against experiments, mostly for small molecules on silicon and metals, r²SCAN+rVV10 was off by 0.38 eV on average (70% of their mean size), and too low in 16. On the same structures the error was 0.30 eV (55%) in rev-vdW-DF2, 0.28 eV (51%) in RPBE. RPBE has no dispersion term, so can put a state that dispersion binds, as it does a large adsorbed molecule, far too high. The methods' agreement is therefore also counted without it."}], "members": [{"member": "0", "r²SCAN+rVV10": -4.51, "HSE06-D3(BJ)": -4.83, "rev-vdW-DF2": -4.07, "RPBE": -2.83, "ωB97M-V": -4.57}, {"member": "1", "note": "Its own record lists a doubt.", "r²SCAN+rVV10": -0.1, "HSE06-D3(BJ)": 0.03, "rev-vdW-DF2": -0.33, "RPBE": -0.78, "ωB97M-V": -0.01}], "agreement": {"margin": 0.03, "all methods but RPBE": {"on_each_member's_sign": {"agree": 1, "disagree": 0, "too_close_to_tell": 1}, "on_each_pair's_order": {"agree": 1, "disagree": 0}}, "all methods": {"on_each_member's_sign": {"agree": 1, "disagree": 0, "too_close_to_tell": 1}, "on_each_pair's_order": {"agree": 1, "disagree": 0}}, "HSE06-D3(BJ) against r²SCAN+rVV10": {"on_each_member's_sign": {"agree": 1, "disagree": 0, "too_close_to_tell": 1}, "on_each_pair's_order": {"agree": 1, "disagree": 0}, "mean_difference": -0.095, "mean_absolute_difference_as_percent_of_the_mean_size": 9.8, "mean_absolute_difference_in_changes_between_members_as_percent_of_their_mean_size": 10.2}, "rev-vdW-DF2 against r²SCAN+rVV10": {"on_each_member's_sign": {"agree": 2, "disagree": 0}, "on_each_pair's_order": {"agree": 1, "disagree": 0}, "mean_difference": 0.105, "mean_absolute_difference_as_percent_of_the_mean_size": 14.5, "mean_absolute_difference_in_changes_between_members_as_percent_of_their_mean_size": 15.2}, "ωB97M-V against r²SCAN+rVV10": {"on_each_member's_sign": {"agree": 1, "disagree": 0, "too_close_to_tell": 1}, "on_each_pair's_order": {"agree": 1, "disagree": 0}, "mean_difference": 0.015, "mean_absolute_difference_as_percent_of_the_mean_size": 3.3, "mean_absolute_difference_in_changes_between_members_as_percent_of_their_mean_size": 3.4}, "RPBE against r²SCAN+rVV10": {"on_each_member's_sign": {"agree": 2, "disagree": 0}, "on_each_pair's_order": {"agree": 1, "disagree": 0}, "mean_difference": 0.5, "mean_absolute_difference_as_percent_of_the_mean_size": 51.2, "mean_absolute_difference_in_changes_between_members_as_percent_of_their_mean_size": 53.5}}}]}